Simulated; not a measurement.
{"formula": "KMgCoH6", "space_group": "P312", "property": "orbital make-up of the electronic states", "method": {"name": "r²SCAN, with Löwdin's projections of the states", "program": "our DFT code", "known_error": "In our tests on 61 crystals, our DFT code and VASP agreed within 0.05 eV on a centre and 1 point on a share nine times in ten, but another choice of orbitals often changes a share by 10 to 60% of itself, and typically moves a centre by 0.1 eV, or by 0.3 for an early metal's d and 0.7 for a metal's p."}, "notes": ["Our DFT code projects the states on free atoms' orbitals, made orthogonal by Löwdin's method, and our own script averages over energy, so counts and shares are approximate.", "A shell's centre is the mean energy of the middle 80% of its filled states, over all its element's atoms, and its marks are the means around their 10% and 90% points. Its count includes its share of the bonds, so a formally empty shell has one too.", "Energies are from the valence-band top, and states are counted down to −12 eV, or −17 for K 3p. A shell may have gaps between its marks, so its centre is a mean and needn't be a level. Weight in a distant band can pull a mark far out, and the centre too.", "The shares of the highest filled and the lowest empty state are means over any states that are degenerate with them. Those within 0.3 eV can differ, since a flatter band nearby can outweigh that state.", "The rest of the states lies in shells that aren't named, such as most elements' outer s, or in no orbital, as between the atoms. Most metals' empty p shells aren't projected on, so their neighbours' counts and shares take in part of that weight.", "The remaining notes are on the crystal's structure and ground state.", "The gap in r²SCAN is typically 20 to 30% too narrow, by our tests."], "structure": {"cell": {"a": 4.62, "c": 5.619}, "sites": [["K", "1a", 0, 0, 0], ["Mg", "1d", "1/3", "2/3", 0.5], ["Co", "1f", "2/3", "1/3", 0.5], ["H", "6l", 0.4053, 0.0714, 0.6669]], "relaxed_in": "r²SCAN", "starting_structure": "a calculated one from the Alexandria database"}, "values": {"filled_shells": {"K 3p": {"electrons_per_atom": 6.0, "centre_eV": -13.24, "lower_mark_eV": -13.3, "upper_mark_eV": -13.2}, "Co 3d": {"electrons_per_atom": 8.0, "centre_eV": -0.72, "lower_mark_eV": -3.1, "upper_mark_eV": 0.0}, "H 1s": {"electrons_per_atom": 1.4, "centre_eV": -2.78, "lower_mark_eV": -5.5, "upper_mark_eV": -1.6}}, "shares_within_0.3_eV_of_the_valence_band_top_percent": {"Co 3d": 95, "H 1s": 2, "the rest": 2}, "shares_within_0.3_eV_of_the_conduction_band_bottom_percent": {"Co 3d": 36, "H 1s": 26, "the rest": 37}, "shares_of_the_highest_filled_state_percent": {"Co 3d": 95, "H 1s": 4, "the rest": 1}, "shares_of_the_lowest_empty_state_percent": {"Co 3d": 36, "H 1s": 29, "the rest": 35}}, "ground_state": {"method": "r²SCAN", "program": "our DFT code", "energy_above_hull_meV_per_atom": 0, "magnetic_order": "none"}, "notes_on_the_results": {"notes": ["The highest energy at which K 3p holds most of the states is −13.16 eV, and the next band begins 6.10 eV above that."]}, "run_times": {"this_property": ["Our DFT code, r²SCAN single point with density of states (9 atoms, 180 k-points, 1,960-point k-mesh for the density of states): 12 s on 16 vCPUs (Intel Xeon)."]}}